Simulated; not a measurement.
{"formula": "V2W", "space_group": "P-3m1", "property": "magnetic ordering temperature, exchange couplings and magnons", "method": {"name": "r²SCAN linear response, with a classical Monte Carlo", "program": "The DFT code and UppASD 6.0.2"}, "notes": ["The spins are turned slightly, with all the electrons free to relax, and the energy is mapped on E = −Σ J e·e over pairs of unit vectors, so a positive J favours parallel spins.", "The Curie–Weiss temperature is much rougher than an ordering temperature, and can have the wrong sign where couplings compete.", "A coupling's neighbours are the number of such pairs that an atom of its first site has, on average.", "The values leave out spin–orbit coupling."], "caution": "Some of these results are doubtful; see the notes after them.", "structure": {"cell": {"a": 4.269, "c": 2.689}, "sites": [["V", "2d", "1/3", "2/3", 0.3256], ["W", "1a", 0, 0, 0]], "relaxed_in": "r²SCAN", "starting_structure": "a calculated one from the Alexandria database"}, "values": {"curie_temperature_K": 23, "mean_field_temperature_K": 25, "curie_weiss_temperature_K": 25, "model_keeps_the_order": true, "magnon_bandwidth_meV": 112, "spin_wave_stiffness_meV_Å2": 354, "exchange_stiffness_pJ_per_m": 1.6, "mean_spins_with_what_they_induce_μB": {"V": 0.24}, "chief_couplings": [{"pair": "V–V", "distance_Å": 2.64, "neighbours": 3, "J_meV": -0.6}, {"pair": "V–V", "distance_Å": 2.69, "neighbours": 2, "J_meV": 0.16}, {"pair": "V–V", "distance_Å": 3.02, "neighbours": 3, "J_meV": 0.01}, {"pair": "V–V", "distance_Å": 4.39, "neighbours": 3, "J_meV": 0.27}, {"pair": "V–V", "distance_Å": 5.02, "neighbours": 3, "J_meV": 0.17}, {"pair": "V–V", "distance_Å": 5.05, "neighbours": 12, "J_meV": 0.26}, {"pair": "V–V", "distance_Å": 5.08, "neighbours": 3, "J_meV": 0.34}, {"pair": "V–V", "distance_Å": 7.54, "neighbours": 3, "J_meV": 0.22}, {"pair": "V–V", "distance_Å": 7.87, "neighbours": 6, "J_meV": 0.15}, {"pair": "V–V", "distance_Å": 7.87, "neighbours": 6, "J_meV": 0.12}]}, "ground_state": {"method": "r²SCAN", "program": "dft", "energy_above_hull_meV_per_atom": null, "magnetic_order": "ferromagnetic", "kind_of_order_is_decided_in_this_method": false}, "notes_on_the_results": {"notes": ["No d or f shell in it has a moment of over 0.25 μB, so the model takes the atoms with the largest moments for its spins. Such moments needn't act as rigid spins, so its temperatures may be far off.", "In this calculation it is a metal.", "All of one atom's couplings add up to: V +6.54 meV. The model fades them out between 12 and 24 Å, and each sum is of the faded ones, though the chief couplings are given whole.", "In the model this order is stable against every small turn, so no spiral, canting or other order lies lower.", "Moments this small change their size as they turn, which the model leaves out, so the temperatures may be wrong by a factor of two or more. Couplings that oppose this order cancel 52% of those that favour it. The Monte Carlo's figure is sensitive to errors in that share.", "The magnons are from linear spin-wave theory without anisotropy. Their stiffness is the geometric mean of three principal values that run from 230 to 440 meV Å². The higher magnons would be broadened by the electrons' spin flips. The model holds these small moments at a fixed size, so its magnons may be far off.", "The response is on a k-mesh of 2,304 points, with a smearing of 0.1 eV.", "A metal's distant couplings converge slowly. In our test on 142 metals of up to 16 atoms, by the force theorem, a k-mesh 1.5 times as fine, with the couplings faded out by 36 Å, changed the mean-field temperature by a median 1%. It changed those stiffnesses and magnon speeds that we would give as values by a median 3%, and one in ten by over 14%, and it reversed the order's stability against small turns in 9 of the metals.", "The remaining notes are on the crystal's structure and ground state.", "The energy above the hull isn't given, since it didn't pass our checks.", "Learned potentials relaxed some other structures of this formula and put them higher, and DFT didn't calculate them, so one may still be lower.", "The magnetic order is undecided, since the lowest states are too close to rank with confidence. DFT often gives a metal weak moments that the real one lacks, so this one's may not be real."]}, "run_times": {"this_property": ["r²SCAN single point (3 atoms, 480 k-points, spin-polarised, light settings): 7 s on 4 vCPUs (AMD EPYC).", "r²SCAN single point with exchange couplings (3 atoms, 2,304 k-points, spin-polarised): 15 min on 4 vCPUs (Intel Xeon).", "UppASD, classical Heisenberg Monte Carlo temperature scan with the model's ground state and spin waves (2 spins and 2,746 couplings per cell, supercells of some thousands of spins): 7.5 min on 4 vCPUs (AMD EPYC).", "Together these used 91 vCPU-minutes."]}}